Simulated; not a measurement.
{"formula": "Mg2Zr2Ag", "space_group": "I4/mmm", "property": "orbital make-up of the electronic states", "method": {"name": "r²SCAN, with Löwdin's projections of the states", "program": "our DFT code", "known_error": "In our tests on 61 crystals, our DFT code and VASP agreed within 0.05 eV on a centre and 1 point on a share nine times in ten, but another choice of orbitals often changes a share by 10 to 60% of itself, and typically moves a centre by 0.1 eV, or by 0.3 for an early metal's d and 0.7 for a metal's p."}, "notes": ["Our DFT code projects the states on free atoms' orbitals, made orthogonal by Löwdin's method, and our own script averages over energy, so counts and shares are approximate.", "A shell's centre is the mean energy of the middle 80% of its filled states, over all its element's atoms, and its marks are the means around their 10% and 90% points. Its count includes its share of the bonds, so a formally empty shell has one too.", "Energies are from the Fermi level, and states are counted down to −12 eV, or −17 for Zr 4d. A shell may have gaps between its marks, so its centre is a mean and needn't be a level. Weight in a distant band can pull a mark far out, and the centre too.", "Densities of states are of both spins, and are converged to about 5%, except beside narrow peaks and in dips. Those at the Fermi level are averaged over about 0.1 eV, so beside a steep edge they take in its tail.", "The rest of the states lies in shells that aren't named, such as most elements' outer s, or in no orbital, as between the atoms. Most metals' empty p shells aren't projected on, so their neighbours' counts and shares take in part of that weight."], "values": {"filled_shells": {"Zr 4d": {"electrons_per_atom": 3.2, "centre_eV": -1.48, "lower_mark_eV": -2.7, "upper_mark_eV": -0.5}, "Ag 4d": {"electrons_per_atom": 9.9, "centre_eV": -5.4, "lower_mark_eV": -6.0, "upper_mark_eV": -4.6}}, "states_at_the_fermi_level_per_eV_per_atom": 0.64, "mean_states_per_eV_per_atom_in_ranges_from_the_fermi_level": {"−1.5 to 0 eV": 0.68, "−0.3 to 0 eV": 0.47, "0 to 0.3 eV": 0.69, "0 to 1.5 eV": 0.68}, "shares_at_the_fermi_level_percent": {"Zr 4d": 65, "Ag 4d": 1, "the rest": 34}, "states_at_the_fermi_level_per_eV_per_atom_of_its_element": {"Zr 4d": 1.03, "Ag 4d": 0.025}}, "structure": {"cell": {"a": 3.136, "c": 21.47}, "sites": [["Mg", "4e", 0, 0, 0.4161], ["Zr", "4e", 0, 0, 0.1982], ["Ag", "2a", 0, 0, 0]], "relaxed_in": "r²SCAN", "starting_structure": "a calculated one from the Alexandria database"}, "ground_state": {"method": "r²SCAN", "program": "our DFT code", "energy_above_hull_meV_per_atom": 2, "magnetic_order": "none"}, "notes_on_the_results": {"notes": ["Within 1.5 eV of the Fermi level the density of states, per eV and atom and averaged over about 0.1 eV, is highest (1.10) at −0.80 eV. It stays above half of that from −2.08 to −0.53 eV, which reaches beyond those 1.5 eV. Within 1.5 eV of the Fermi level it is lowest (0.35) at −0.30 eV."]}, "run_times": {"this_property": ["Our DFT code, r²SCAN single point with density of states (5 atoms, 11×11×11 k-mesh, 21×21×21 k-mesh for the density of states): 13 s on 16 vCPUs (AMD EPYC)."]}}